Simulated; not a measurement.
{"formula": "Y5AlSe4", "space_group": "I4/m", "property": "orbital make-up of the electronic states", "method": {"name": "r²SCAN, with Löwdin's projections of the states", "program": "our DFT code", "known_error": "In our tests on 61 crystals, our DFT code and VASP agreed within 0.05 eV on a centre and 1 point on a share nine times in ten, but another choice of orbitals often changes a share by 10 to 60% of itself, and typically moves a centre by 0.1 eV, or by 0.3 for an early metal's d and 0.7 for a metal's p."}, "notes": ["Our DFT code projects the states on free atoms' orbitals, made orthogonal by Löwdin's method, and our own script averages over energy, so counts and shares are approximate.", "A shell's centre is the mean energy of the middle 80% of its filled states, over all its element's atoms, and its marks are the means around their 10% and 90% points. Its count includes its share of the bonds, so a formally empty shell has one too.", "Energies are from the Fermi level, and states are counted down to −17 eV. A shell may have gaps between its marks, so its centre is a mean and needn't be a level. Weight in a distant band can pull a mark far out, and the centre too.", "Densities of states are of both spins, and are converged to about 5%, except beside narrow peaks and in dips. Those at the Fermi level are averaged over about 0.1 eV, so beside a steep edge they take in its tail.", "The rest of the states lies in shells that aren't named, such as most elements' outer s, or in no orbital, as between the atoms. Most metals' empty p shells aren't projected on, so their neighbours' counts and shares take in part of that weight.", "The d shell of Y is wide enough to take in part of the neighbours' states, so its weight in the filled states and at the Fermi level can be too high.", "These states are calculated without spin–orbit coupling, which would split Se 4p."], "structure": {"cell": {"a": 9.237, "c": 5.807}, "sites": [["Y", "2a", 0, 0, 0], ["Y", "8h", 0.2044, 0.4021, 0], ["Al", "2b", 0, 0, 0.5], ["Se", "8h", 0.0983, 0.6973, 0]], "relaxed_in": "r²SCAN", "starting_structure": "a calculated one from the Alexandria database"}, "values": {"filled_shells": {"Y 4d": {"electrons_per_atom": 2.1, "centre_eV": null, "lower_mark_eV": null, "upper_mark_eV": -0.6}, "Al 3p": {"electrons_per_atom": 2.5, "centre_eV": -1.31, "lower_mark_eV": -3.5, "upper_mark_eV": -0.7}, "Se 4p": {"electrons_per_atom": 4.6, "centre_eV": -4.89, "lower_mark_eV": -6.0, "upper_mark_eV": -4.1}}, "states_at_the_fermi_level_per_eV_per_atom": 0.31, "mean_states_per_eV_per_atom_in_ranges_from_the_fermi_level": {"−1.5 to 0 eV": 0.44, "−0.3 to 0 eV": 0.27, "0 to 0.3 eV": 0.37, "0 to 1.5 eV": 0.55}, "shares_at_the_fermi_level_percent": {"Y 4d": 78, "Al 3p": 8, "Se 4p": 8, "the rest": 6}, "states_at_the_fermi_level_per_eV_per_atom_of_its_element": {"Y 4d": 0.49, "Al 3p": 0.24, "Se 4p": 0.059}}, "ground_state": {"method": "r²SCAN", "program": "our DFT code", "energy_above_hull_meV_per_atom": 3, "magnetic_order": "none"}, "notes_on_the_results": {"notes": ["Part of Y 4d lies far down, among the s bands, which pull its lower mark down to −9.2 eV, and can pull its centre too, which comes out at −3.26 eV, so neither is given as a value.", "Within 1.5 eV of the Fermi level the density of states, per eV and atom and averaged over about 0.1 eV, is highest (0.94) at −1.25 eV. It stays above half of that from −1.63 to −1.02 eV, which reaches beyond those 1.5 eV. Within 1.5 eV of the Fermi level it is lowest (0.21) at −0.55 eV."]}, "run_times": {"this_property": ["Our DFT code, r²SCAN single point with density of states (10 atoms, 7×7×7 k-mesh, 14×14×14 k-mesh for the density of states): 41 s on 16 vCPUs (AMD EPYC)."]}}